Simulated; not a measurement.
{"material": "P4₂/nmc Nb₄O₅(201) on Pm-3m TmIn₃(111)", "family": "joints between two conductors", "design": {"substrate": "TmIn3", "film": "Nb4O5", "fit": 1}, "method": "One abrupt interface between two stoichiometric slabs in vacuum, at 0 K, with the film strained to the substrate. Indices are on the axes of each space group's standard setting. Each crystal was relaxed beforehand in r²SCAN+rVV10 in VASP. The learned potential PET-MAD ranked its faces and endings, and with D3 chose the arrangement, and but for magnetic metals and some other magnets set the film's thinning and inner displacements and each slab's far face, which DFT holds as they are. r²SCAN+rVV10 in our DFT code (PAW, 480 eV, dipole correction) relaxed up to 6 Å on each side of the interface, and the same atoms of each slab alone, for up to three pairs of endings. The values are those of the pair with the highest work of separation less the cost of its two cuts, which is the potential's less what the bare slabs gain in DFT.", "check_against_measurements": {"summary": "The works were compared with published values for 30 pairs. The 6 pairs of solid elements, whose values rest on estimated surface energies, were 0.27 J/m² off (root mean square), but the 24 of a metal on a carbide, nitride or boride, mostly measured as liquid drops and then raised by 28% (the median by which the solid metals' calculated surface energies exceed their liquids' measured surface tensions), were 1.3 J/m² too high on average, and their differences hardly beat predicting none (1.15 against 1.26 J/m²). The work functions of 41 faces, nearly all of elements, were 0.31 eV off, and 0.11 eV too low on average. Works between other compounds, and the distance, are unchecked. About a fifth of the library was added after this comparison: most of its magnets, ordered alloys and semimetals, every crystal of over 24 atoms, and those with Pr, Nd or a noble gas.", "properties": {"work of separation": {"bar": "missed, with an error in a change of 1.18 J/m², against a bar of 0.45 and 1.44 for predicting no change", "least_change_taken_as_resolved": "1.45 J/m²"}, "contact potential": {"bar": "missed, with an error in a change of 0.41 eV, against a bar of 0.30 and 0.82 for predicting no change", "least_change_taken_as_resolved": "0.45 eV"}}}, "known_limit": "Where our DFT code holds a lanthanide's 4f shell in the core, it uses pslibrary's PAW files with an added f projector. That projector was set by agreement with VASP, so a repeat in VASP isn't wholly independent.", "warnings": ["The 4f electrons of Tm are held in the core, as for a trivalent atom, by pslibrary's PAW files with an added f projector that was set by agreement with VASP.", "Nothing tests how far the two crystals would react in time, or whether this interface could be grown. Other faces, endings or oxygen contents can give very different values."], "substrate": {"formula": "TmIn3", "space_group": "Pm-3m", "lattice_lengths_A": [4.554, 4.554, 4.554], "face": "(111)", "cells_in_the_ending": 1, "outer_planes_before_relaxing": "TmIn₃, TmIn₃ at 2.6 Å", "on_the_relaxed_bare_face": "each element's outermost atom lies at a depth of 0.0 Å for In and 0.3 Å for Tm", "bare_work_function_eV": 4.15}, "film": {"formula": "Nb4O5", "space_group": "P4_2/nmc", "lattice_lengths_A": [6.645, 6.645, 4.8], "face": "(201)", "cells_in_the_ending": 1, "outer_planes_before_relaxing": "O₃, NbO₂ at 0.4 Å, Nb₆ at 0.9 Å, NbO₂ at 1.3 Å", "on_the_relaxed_bare_face": "each element's outermost atom lies at a depth of 0.0 Å for O and 0.6 Å for Nb", "note": "The lattice lengths are the unstrained crystal's, and the bare levels the strained film's.", "bare_work_function_eV": 3.95}, "fit": "1 cell of Nb₄O₅(201) on 2 of TmIn₃(111), with [010] along [10-1], in 71.9 Å² and 130 atoms; the film is strained by −3.1% and −4.5% in the plane and +3.4% along its normal", "values": {"work_of_separation_J_per_m2": 1.75, "shortest_distance_across_A": 2.13, "contact_potential_eV": -0.19}, "standard_errors": {}, "definitions": {"work_of_separation_J_per_m2": "The energy to part the interface into two relaxed slabs, with the film still strained.", "shortest_distance_across_A": "The shortest distance between an atom of the substrate and one of the film.", "contact_potential_eV": "The film's work function less the substrate's, on the bare faces that join."}, "search": ["the learned potential PET-MAD, with D3's dispersion, relaxed 32 placings, and has a work of separation of 2.01 J/m² for this one", "TmIn₃ ends, before relaxing and in one cell of its face, in TmIn₃, TmIn₃ at 2.6 Å", "Nb₄O₅ ends, before relaxing and in one cell of its face, in O₃, NbO₂ at 0.4 Å, Nb₆ at 0.9 Å, NbO₂ at 1.3 Å", "the potential has no spin, and was given Y in place of Tm"], "other_endings": [], "bonding": "shortest distance across 2.13 Å (O–Tm, the film's atom first); contacts within 1.17 times their covalent radii and 0.7 Å of both atoms' shortest: O–Tm 2.8 per nm² at 2.13–2.23 Å, O–In 2.8 per nm² at 2.29–2.30 Å, Nb–In 12.5 per nm² at 2.97–3.54 Å", "structure": {"cell_A": [[6.441, 0.0, 0.0], [0.0, 11.156, 0.0], [0.0, 0.0, 40.32]], "symbols": "Tm In In In Tm In In In Tm In In In Tm In In In Tm In In In Tm In In In Tm In In In Tm In In In Tm In In In Tm In In In O O O O O Nb Nb Nb Nb Nb Nb Nb Nb O O O O O O O O O O Nb Nb Nb Nb Nb Nb Nb Nb O O O O O O O O O O Nb Nb Nb Nb Nb Nb Nb Nb O O O O O O O O O O Nb Nb Nb Nb Nb Nb Nb Nb O O O O O O O O O O Nb Nb Nb Nb Nb Nb Nb Nb O O O O O", "substrate_atoms": 40, "positions_from_the_learned_potential_A": [[6.44, 3.72, 7.36], [4.82, 0.94, 7.15], [3.22, 3.69, 7.15], [1.62, 0.94, 7.15], [0.0, 11.15, 9.99], [1.63, 2.78, 9.91], [3.22, 0.03, 9.9], [4.81, 2.78, 9.91], [3.22, 1.86, 12.59], [4.83, 4.65, 12.59], [0.0, 1.86, 12.59], [1.61, 4.65, 12.59], [6.43, 3.73, 15.34], [4.84, 0.91, 15.16], [3.18, 3.66, 15.27], [1.57, 0.91, 15.15], [6.44, 11.15, 17.77], [1.66, 2.82, 18.18], [3.16, 0.12, 17.75], [4.79, 2.78, 17.93], [3.22, 9.3, 7.36], [1.6, 6.52, 7.15], [0.0, 9.27, 7.15], [4.84, 6.52, 7.15], [3.22, 5.58, 9.99], [4.85, 8.36, 9.91], [6.44, 5.61, 9.9], [1.59, 8.36, 9.91], [6.44, 7.44, 12.59], [1.61, 10.23, 12.59], [3.22, 7.44, 12.59], [4.83, 10.23, 12.59], [3.25, 9.27, 15.33], [1.63, 6.51, 15.25], [0.02, 9.15, 15.36], [4.81, 6.49, 15.19], [3.28, 5.62, 17.86], [4.86, 8.42, 18.33], [0.09, 5.76, 17.93], [1.68, 8.43, 18.37], [0.25, 5.7, 33.17], [3.32, 5.7, 33.17], [1.79, 2.91, 32.9], [0.38, 0.29, 32.96], [3.19, 0.29, 32.95], [5.01, 4.76, 32.61], [1.79, 10.08, 32.22], [3.6, 2.17, 32.29], [6.42, 2.16, 32.29], [3.09, 7.37, 32.01], [0.48, 7.37, 32.01], [5.01, 10.83, 32.18], [1.78, 4.85, 31.87], [6.34, 9.33, 31.71], [3.67, 9.33, 31.7], [5.0, 6.55, 31.42], [6.35, 4.06, 31.25], [3.66, 4.06, 31.25], [0.43, 1.79, 30.36], [3.14, 1.79, 30.36], [1.79, 10.41, 30.29], [0.42, 7.68, 29.93], [3.15, 7.68, 29.93], [5.01, 0.99, 29.84], [1.78, 6.24, 29.5], [3.71, 9.57, 29.5], [6.31, 9.57, 29.5], [3.11, 3.63, 29.29], [0.46, 3.62, 29.29], [5.0, 6.93, 29.26], [1.79, 1.03, 28.94], [6.38, 5.52, 28.83], [3.63, 5.52, 28.83], [5.0, 2.81, 28.65], [6.37, 0.24, 28.45], [3.65, 0.24, 28.45], [0.43, 9.16, 27.54], [3.14, 9.17, 27.53], [1.78, 6.58, 27.33], [0.42, 3.88, 27.14], [3.14, 3.88, 27.14], [5.01, 8.39, 27.0], [1.78, 2.47, 26.68], [3.68, 5.79, 26.69], [6.33, 5.79, 26.69], [3.11, 10.99, 26.46], [0.46, 10.99, 26.47], [5.0, 3.16, 26.48], [1.79, 8.39, 26.15], [6.37, 1.75, 26.01], [3.65, 1.75, 26.01], [5.01, 10.2, 25.83], [6.36, 7.62, 25.62], [3.65, 7.62, 25.62], [0.43, 5.39, 24.71], [3.15, 5.4, 24.71], [1.79, 2.82, 24.5], [0.41, 0.09, 24.33], [3.15, 0.1, 24.32], [5.01, 4.61, 24.2], [1.78, 9.85, 23.85], [3.68, 2.01, 23.87], [6.34, 1.99, 23.88], [3.09, 7.21, 23.65], [0.47, 7.21, 23.65], [5.0, 10.52, 23.64], [1.8, 4.62, 23.32], [6.37, 9.11, 23.15], [3.63, 9.11, 23.18], [5.0, 6.36, 22.85], [6.38, 3.83, 22.85], [3.67, 3.85, 22.8], [0.45, 1.58, 21.92], [3.13, 1.63, 21.9], [1.76, 10.32, 21.72], [0.42, 7.45, 21.49], [3.13, 7.44, 21.5], [5.0, 0.82, 21.37], [1.75, 6.02, 20.96], [3.66, 9.41, 21.09], [6.36, 9.38, 20.98], [3.11, 3.48, 20.82], [0.4, 3.46, 20.92], [4.98, 6.78, 20.86], [1.79, 0.91, 20.51], [6.31, 5.3, 20.37], [3.57, 5.38, 20.13], [5.02, 2.71, 20.28], [6.4, 0.04, 19.97], [3.59, 11.14, 20.05]], "relaxed_positions_A": [[6.44, 3.72, 7.36], [4.82, 0.94, 7.15], [3.22, 3.69, 7.15], [1.62, 0.94, 7.15], [0.0, 11.15, 9.99], [1.63, 2.78, 9.91], [3.22, 0.03, 9.9], [4.81, 2.78, 9.91], [3.22, 1.86, 12.59], [4.83, 4.65, 12.59], [0.0, 1.86, 12.59], [1.61, 4.65, 12.59], [6.44, 3.72, 15.37], [4.87, 0.89, 15.12], [3.2, 3.69, 15.24], [1.61, 0.94, 15.15], [6.46, 11.16, 17.74], [1.67, 2.79, 18.12], [3.2, 0.1, 17.69], [4.76, 2.78, 17.89], [3.22, 9.3, 7.36], [1.6, 6.52, 7.15], [0.0, 9.27, 7.15], [4.84, 6.52, 7.15], [3.22, 5.58, 9.99], [4.85, 8.36, 9.91], [6.44, 5.61, 9.9], [1.59, 8.36, 9.91], [6.44, 7.44, 12.59], [1.61, 10.23, 12.59], [3.22, 7.44, 12.59], [4.83, 10.23, 12.59], [3.27, 9.25, 15.34], [1.65, 6.51, 15.23], [0.05, 9.2, 15.28], [4.83, 6.5, 15.21], [3.28, 5.63, 17.88], [4.88, 8.4, 18.3], [0.06, 5.75, 17.89], [1.66, 8.4, 18.32], [0.24, 5.68, 33.12], [3.3, 5.68, 33.11], [1.77, 2.89, 32.85], [0.37, 0.27, 32.9], [3.18, 0.27, 32.9], [4.99, 4.74, 32.56], [1.77, 10.06, 32.16], [3.59, 2.15, 32.23], [6.4, 2.14, 32.24], [3.08, 7.35, 31.95], [0.47, 7.35, 31.95], [5.0, 10.8, 32.12], [1.77, 4.83, 31.82], [6.33, 9.31, 31.65], [3.66, 9.31, 31.65], [4.99, 6.53, 31.36], [6.33, 4.04, 31.19], [3.65, 4.04, 31.19], [0.41, 1.77, 30.3], [3.13, 1.77, 30.3], [1.77, 10.39, 30.23], [0.4, 7.65, 29.87], [3.14, 7.66, 29.87], [4.99, 0.97, 29.79], [1.77, 6.22, 29.44], [3.69, 9.55, 29.44], [6.3, 9.55, 29.44], [3.1, 3.6, 29.23], [0.45, 3.6, 29.23], [4.99, 6.91, 29.21], [1.77, 1.01, 28.88], [6.36, 5.5, 28.77], [3.62, 5.5, 28.77], [4.99, 2.79, 28.6], [6.36, 0.21, 28.4], [3.63, 0.22, 28.4], [0.42, 9.14, 27.48], [3.13, 9.14, 27.48], [1.77, 6.56, 27.27], [0.41, 3.86, 27.09], [3.13, 3.86, 27.08], [4.99, 8.37, 26.95], [1.77, 2.45, 26.62], [3.67, 5.77, 26.63], [6.32, 5.77, 26.63], [3.1, 10.97, 26.41], [0.45, 10.97, 26.41], [4.99, 3.14, 26.42], [1.77, 8.37, 26.09], [6.35, 1.72, 25.96], [3.64, 1.72, 25.96], [4.99, 10.18, 25.77], [6.35, 7.6, 25.56], [3.64, 7.6, 25.56], [0.42, 5.38, 24.65], [3.13, 5.38, 24.65], [1.78, 2.81, 24.45], [0.4, 0.09, 24.26], [3.14, 0.1, 24.25], [5.0, 4.6, 24.15], [1.77, 9.85, 23.8], [3.67, 2.01, 23.81], [6.32, 1.99, 23.82], [3.07, 7.2, 23.59], [0.46, 7.21, 23.59], [4.99, 10.51, 23.59], [1.8, 4.62, 23.25], [6.35, 9.11, 23.11], [3.63, 9.1, 23.13], [4.98, 6.36, 22.81], [6.36, 3.82, 22.8], [3.68, 3.84, 22.74], [0.42, 1.58, 21.86], [3.14, 1.62, 21.84], [1.75, 10.3, 21.68], [0.39, 7.47, 21.42], [3.1, 7.47, 21.42], [4.99, 0.78, 21.27], [1.74, 6.03, 20.94], [3.62, 9.42, 21.02], [6.35, 9.41, 20.93], [3.09, 3.45, 20.75], [0.38, 3.45, 20.87], [4.96, 6.75, 20.83], [1.78, 0.96, 20.46], [6.29, 5.3, 20.35], [3.55, 5.38, 20.09], [5.02, 2.68, 20.16], [6.4, 0.05, 19.87], [3.54, 11.14, 19.96]], "largest_force_eV_per_A": 0.057}, "run_times": ["structure search with the learned potential PET-MAD and D3 (130 atoms): 287 s on 16 vCPUs (AMD EPYC).", "r²SCAN+rVV10 relaxation of a slab in our DFT code, 3 runs (40 to 130 atoms): 72 to 532 s each on 16 vCPUs (AMD EPYC).", "r²SCAN+rVV10 single point of a slab in our DFT code (130 atoms): 263 s on 60 vCPUs (Intel Xeon).", "r²SCAN+rVV10 single point of a slab in our DFT code, 2 runs (40 to 90 atoms): 45 to 121 s each on 16 vCPUs (AMD EPYC, Intel Xeon)."]}